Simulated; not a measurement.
{"formula": "Ni8Ir", "space_group": "I4/mmm", "property": "phonon-limited electrical resistivity", "method": {"name": "Harmonic phonons and their coupling to each spin's electrons by linear response in PBEsol, without spin–orbit coupling, and then the Boltzmann equation with the spins held in the ground state's order, whose result our own script scales to the converged plasma energies", "program": "dft", "known_error": "It leaves out magnons and disorder of the spins, and in our tests it gave 0.24 to 0.79 times the measured resistivities of seven magnets that are ordered at 300 K, and Fe's current a polarisation of 21%, against 77% measured in a film (arXiv:2412.20531)."}, "notes": ["Its metals are perfectly ordered here, and a real alloy of them may not be. The resistivity is the ordered model's. Scattering by disorder is left out, and can far outweigh the phonons', so the disordered alloy's may be many times higher.", "The mesh of phonons stands for a supercell 15 Å wide.", "The resistivity that is given without an axis is the inverse of the conductivity's mean over directions, any mean free path is a mean too, and each plasma energy a root mean square.", "The current is shared between the spins by Ziman's formula, as if only phonons scattered, and no collision flipped a spin.", "Magnons and disorder of the spins are left out. They add to the resistivity and mix the two spins' currents, the more so the nearer the ordering temperature is, which isn't calculated here. Spin–orbit coupling, which mixes the spins, is left out too, and may matter with Ir.", "A magnet's phonons are interpolated plainly, with no correction from the mesh for the Fermi surface, which can put λ a fifth or more off.", "These numbers are for spins that are held in order, which can itself make directions differ. If the real crystal orders only below 300 K, or not at all, then at 300 K its current isn't polarised, and any disordered moments may scatter more than the phonons do.", "It's in PBEsol since we don't run r²SCAN's linear response on magnets.", "The remaining notes are on the crystal's structure and ground state.", "The magnetic orders were compared without spin–orbit coupling, which is strong on Ir, and can change which is lowest.", "r²SCAN can give a metal moments that are too large, or that the real one lacks, and can choose the wrong order."], "caution": "Some of these results are doubtful; see the notes after them.", "values": {"resistivity_300K_microohm_cm": 5.7, "resistivity_by_axis_300K_microohm_cm": {"a": 5.8, "c": 5.5}, "current_weighted_mean_free_path_300K_nm": 24, "currents_spin_polarisation_towards_the_majority_percent": 79, "largest_size_of_that_polarisation_along_any_direction_percent": 80, "carriers_by_spin": {"majority": {"plasma_energy_eV": 4.3, "states_at_fermi_level_per_eV_per_atom": 0.3, "electron_phonon_coupling_lambda": 0.11, "transport_electron_phonon_coupling": 0.11}, "minority": {"plasma_energy_eV": 2.7, "states_at_fermi_level_per_eV_per_atom": 1.32, "electron_phonon_coupling_lambda": 0.37, "transport_electron_phonon_coupling": 0.39}}}, "structure": {"cell": {"a": 7.481, "c": 3.551}, "sites": [["Ni", "8h", 0.3318, 0.3318, 0], ["Ni", "8i", 0.3359, 0, 0], ["Ir", "2a", 0, 0, 0]], "relaxed_in": "r²SCAN", "starting_structure": "a calculated one from the Alexandria database"}, "ground_state": {"method": "r²SCAN", "program": "dft", "energy_above_hull_meV_per_atom": 10, "magnetic_order": "ferromagnetic"}, "notes_on_the_results": {"notes": ["The values aren't for the structure given, but for the one to which it relaxes again in PBEsol, where its volume is 1.4% smaller. The moments within its atoms' spheres are 24% below the ground state's, and its net moment is 5.66 μB per formula unit, against the ground state's 7.23.", "Any mean free path isn't scaled to the converged plasma energies, and its convergence wasn't checked. With an eighth of the points on the mesh for the Fermi surface, the resistivity differs by up to 10%. For any spin that carries much of the current, the full mesh's density of states is within 3% of the converged one. The phonons' own mesh wasn't refined."]}, "run_times": {"this_property": ["PBEsol single point, 2 runs (9 atoms, spin-polarised): 6 s (81 k-points) and 20 s (1,029 k-points) on 4 vCPUs (AMD EPYC).", "PBEsol relaxation (9 atoms, 375 k-points, spin-polarised, 5 steps): 20 s on 4 vCPUs (AMD EPYC).", "PBEsol DFPT electron–phonon coupling with its ground state and Boltzmann resistivity (9 atoms, 192 k-points, 24-point q-mesh, 5,184-point fine k- and q-mesh, spin-polarised): 92 min on 60 vCPUs (Intel Xeon).", "Together these used 92 vCPU-hours."]}}